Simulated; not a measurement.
{"formula": "Sc6Zr2N", "space_group": "C2/c", "property": "orbital make-up of the electronic states", "method": {"name": "r²SCAN, with Löwdin's projections of the states", "program": "our DFT code", "known_error": "In our tests on 61 crystals, our DFT code and VASP agreed within 0.05 eV on a centre and 1 point on a share nine times in ten, but another choice of orbitals often changes a share by 10 to 60% of itself, and typically moves a centre by 0.1 eV, or by 0.3 for an early metal's d and 0.7 for a metal's p."}, "notes": ["Our DFT code projects the states on free atoms' orbitals, made orthogonal by Löwdin's method, and our own script averages over energy, so counts and shares are approximate.", "A shell's centre is the mean energy of the middle 80% of its filled states, over all its element's atoms, and its marks are the means around their 10% and 90% points. Its count includes its share of the bonds, so a formally empty shell has one too.", "What a shell has below the lowest energy that is counted, as in the 2s bands of N, O and F, is left out, so its count can be short.", "Energies are from the Fermi level, and states are counted down to −12 eV. A shell may have gaps between its marks, so its centre is a mean and needn't be a level. Weight in a distant band can pull a mark far out, and the centre too.", "Densities of states are of both spins, and are converged to about 5%, except beside narrow peaks and in dips. Those at the Fermi level are averaged over about 0.1 eV, so beside a steep edge they take in its tail.", "The rest of the states lies in shells that aren't named, such as most elements' outer s, or in no orbital, as between the atoms. Most metals' empty p shells aren't projected on, so their neighbours' counts and shares take in part of that weight.", "The d shell of Sc is wide enough to take in part of the neighbours' states, so its weight in the filled states and at the Fermi level can be too high."], "caution": "The crystal's structure or ground state is in some doubt; see the notes after the results.", "structure": {"cell": {"a": 10.59, "b": 13.052, "c": 5.646, "beta": 90.36}, "sites": [["Sc", "8f", 0.1194, 0.0566, 0.4278], ["Sc", "8f", 0.1241, 0.1835, 0.9138], ["Sc", "8f", 0.1222, 0.3156, 0.4111], ["Zr", "8f", 0.1177, 0.4386, 0.9101], ["N", "4e", 0, 0.9372, 0.25]], "relaxed_in": "r²SCAN", "starting_structure": "a calculated one from the Alexandria database"}, "values": {"filled_shells": {"Sc 3d": {"electrons_per_atom": 1.7, "centre_eV": -1.18, "lower_mark_eV": -3.7, "upper_mark_eV": -0.2}, "Zr 4d": {"electrons_per_atom": 3.2, "centre_eV": -1.13, "lower_mark_eV": -2.1, "upper_mark_eV": -0.3}, "N 2p": {"electrons_per_atom": 4.3, "centre_eV": -4.26, "lower_mark_eV": -5.0, "upper_mark_eV": -2.7}}, "states_at_the_fermi_level_per_eV_per_atom": 0.73, "mean_states_per_eV_per_atom_in_ranges_from_the_fermi_level": {"−1.5 to 0 eV": 1.07, "−0.3 to 0 eV": 0.88, "0 to 0.3 eV": 0.85, "0 to 1.5 eV": 1.22}, "shares_at_the_fermi_level_percent": {"Sc 3d": 62, "Zr 4d": 23, "N 2p": 1, "the rest": 15}, "states_at_the_fermi_level_per_eV_per_atom_of_its_element": {"Sc 3d": 0.68, "Zr 4d": 0.75, "N 2p": 0.053}}, "ground_state": {"method": "r²SCAN", "program": "our DFT code", "energy_above_hull_meV_per_atom": 57, "magnetic_order": "ferromagnetic"}, "notes_on_the_results": {"notes": ["Within 1.5 eV of the Fermi level the density of states, per eV and atom and averaged over about 0.1 eV, is highest (1.59) at +1.35 eV. Within 1.5 eV of the Fermi level it is lowest (0.73) at the Fermi level.", "The remaining notes are on the crystal's structure and ground state.", "DFT often gives a metal weak moments that the real one lacks, so this one's may not be real."]}, "run_times": {"this_property": ["Our DFT code, r²SCAN single point with density of states (18 atoms, 175 k-points, 768-point k-mesh for the density of states, spin-polarised): 3.2 min on 16 vCPUs (AMD EPYC)."]}}